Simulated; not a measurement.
{"formula": "Y2HfPt9", "space_group": "P4/mmm", "property": "optical response and colour of a metal", "method": {"name": "r²SCAN", "program": "dft", "known_error": "In our tests on 21 metals, its reflectance near 633 nm missed the measured one by 4 percentage points in the median, but by 19 to 28 in copper, TiN and AuAl₂, and in an earlier test by 38 in VN."}, "notes": ["The spectrum is that of independent particles, without local fields or spin–orbit coupling. The free electrons' damping isn't calculated, but taken as 0.1 eV. The transitions between bands are smeared by 0.1 eV, and their lifetimes, which would smooth peaks and dips, are left out.", "A reflectance is a flat surface's at normal incidence, and the colour is that of its mirror reflection in daylight. They and ε are means over polarisations. The film is free-standing and has that mean ε, and the sunlight is AM1.5G. The sphere is far smaller than the wavelength, and a value for a range is a mean over photon energy.", "The lowest plasmon is taken as the first energy at which ε₁ rises through zero with an ε₂ under 2, or under 5 if that zero is sharp. The strongest peak of energy loss can lie far higher. Over 8 eV ε₁ often grazes zero, so the plasmon can be many eV wide, and another zero could have counted. Its energy hasn't been tested against measurement."], "values": {"unscreened_plasma_energy_of_free_electrons_eV": 4.05, "least_unscreened_plasma_energy_over_polarisations_eV": 3.94, "polarisation_of_plasmon_and_onset": "none, as they are those of the mean ε", "lowest_plasmon_eV": 13.06, "interband_onset_eV": null, "reflectance_percent": {"450 nm": 63, "550 nm": 60, "633 nm": 55, "650 nm": 54}, "permittivity_at_633_nm": {"ε1": 26, "ε2": 28}, "interband_ε2": {"0.5 eV": 16, "0.75 eV": 15, "1 eV": 13, "1.25 eV": 19, "1.5 eV": 15, "2 eV": 30, "3 eV": 24, "5 eV": 11}, "colour_CIELAB": {"L*": 82, "a*": -3, "b*": -3, "C*": 4}, "sunlight_absorbed_by_an_opaque_piece_percent": 45, "daylight_through_a_10_nm_film_percent": 10, "width_of_hyperbolic_range_eV": 0.0, "absorption_of_a_small_sphere_in_water_um2_per_um3": {"400 to 700 nm": 7.3, "700 to 1350 nm": 3.5}, "mean_interband_ε2_from_800_to_2500_nm": 15}, "structure": {"cell": {"a": 4.067, "c": 12.198}, "sites": [["Y", "2g", 0, 0, 0.332], ["Hf", "1a", 0, 0, 0], ["Pt", "1c", 0.5, 0.5, 0], ["Pt", "2e", 0, 0.5, 0.5], ["Pt", "2h", 0.5, 0.5, 0.3289], ["Pt", "4i", 0, 0.5, 0.1584]], "relaxed_in": "r²SCAN", "starting_structure": "a calculated one from the Alexandria database"}, "ground_state": {"method": "r²SCAN", "program": "dft", "energy_above_hull_meV_per_atom": 1, "magnetic_order": "none"}, "notes_on_the_results": {"notes": ["The free electrons' plasma energy is 4.05 eV (4.1 across c and 3.9 along c). The mean ε₁ first rises through zero at 0.82 eV, but with an ε₂ of 17 that is too damped to count as a plasmon. The lowest zero that is sharp, or has little loss, is the plasmon at 13.06 eV.", "Up to 8 eV, the mean ε₂ of the transitions between bands has local peaks of 21 at 1.2 eV, 41 at 2.4 eV and 14 at 4.6 eV. It is already over 1 at 0.3 eV, the lowest energy that is looked at, so no onset is given. A clear window, in which it stays under 1 just above the plasmon, is looked for only where the plasmon lies under 5 eV.", "Between 0.5 and 5 eV, a small sphere of it in water absorbs with its most prominent peak at 4.08 eV, where its cross-section for each volume is 37 μm² per μm³ and ε is −0.45 + 11i for the polarisation that absorbs most. By 5 eV that cross-section has risen further, to 47. The sphere's plasmon needs ε₁ near −3.5 and a small ε₂.", "From 2.53 eV to 2.62 eV, ε₁ is negative for one polarisation and positive for another, and that is the widest of several such stretches. But to count as hyperbolic it has to be larger in size than ε₂ in both, and no such range is 0.05 eV wide. Within that stretch it comes nearest at 2.56 eV, where ε is −1.6 + 38i across c and 1.1 + 33i along c."]}, "run_times": {"this_property": ["r²SCAN single point with independent-particle optics (12 atoms, 288 k-points, 227 bands, k·p interpolation between the k-points): 4.0 min on 4 vCPUs (AMD EPYC)."]}}